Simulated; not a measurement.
{"formula": "Nb2MnSi3", "space_group": "P6_3/mmc", "property": "electric field gradients and quadrupole couplings", "method": {"name": "r²SCAN", "program": "dft", "known_error": "In our tests on 74 crystals, none a known magnet or with a U, 83 quadrupole couplings lay typically 10% from the measured ones, but small ones can be far off, and in four salts with nearly degenerate d orbitals Fe's Mössbauer splittings were mostly 1.6 to 3 times too large."}, "notes": ["The gradients are for atoms at rest. Vzz is the tensor's principal value of largest size. A coupling is the size of eQVzz/h, for the isotope's tabulated quadrupole moment Q (Stone, IAEA, INDC(NDS)-0833, 2021).", "The gradients are those of the magnetic state, whose order, uneven filling of the orbitals or slight distortion can give a site a gradient or an asymmetry that the structure's symmetry forbids. Where it makes a site's atoms differ, the largest is given. An NQR line leaves out the hyperfine field of that order, which would split it.", "The remaining notes are on the crystal's structure and ground state.", "r²SCAN can give a metal moments that are too large, or that the real one lacks, and can choose the wrong order."], "caution": "Some of these results are doubtful; see the notes after them.", "structure": {"cell": {"a": 4.943, "c": 7.592}, "sites": [["Nb", "4f", "1/3", "2/3", 0.0686], ["Mn", "2a", 0, 0, 0], ["Si", "6h", 0.8322, 0.6644, 0.25]], "relaxed_in": "r²SCAN", "starting_structure": "a calculated one from the Open Quantum Materials Database"}, "values": {"sites": {"Nb": {"Vzz_1e21_V_per_m2": -2.69, "asymmetry": 0.0, "Vzz_axis": "along c (towards a neighbouring Nb)", "isotope": "93Nb", "quadrupole_coupling_size_MHz": 20.8, "highest_NQR_line_MHz": 3.46}, "Mn": {"Vzz_1e21_V_per_m2": -4.28, "asymmetry": 0.0, "isotope": "55Mn", "quadrupole_coupling_size_MHz": 34.2, "highest_NQR_line_MHz": 10.3}, "Si": {"Vzz_1e21_V_per_m2": -3.93, "asymmetry": 0.12}}}, "ground_state": {"method": "r²SCAN", "program": "dft", "energy_above_hull_meV_per_atom": 58, "magnetic_order": "ferromagnetic"}, "notes_on_the_results": {"notes": ["By Löwdin's projections, Nb's d orbitals hold 4.49 electrons, and dxy + dx²−y² − (dxz + dyz)/2 − dz² is −0.21, with z along the axis of Vzz. These counts move charge from anions to cations, so they compare only between sites with like neighbours, and to about 0.03 electron. A positive imbalance makes Vzz more positive, but uneven p orbitals, which aren't counted, often outweigh it.", "At Mn and Si, a coarser mesh of k-points may change the gradient by up to a quarter, or by 0.04 × 10²¹ V/m² where it is small."]}, "run_times": {"this_property": ["r²SCAN single point with electric field gradients, 2 runs (12 atoms, spin-polarised): 28 s (1,521 k-points) and 29 s (700 k-points) on 16 vCPUs.", "r²SCAN single point (12 atoms, 800 k-points, spin-polarised): 23 s on 16 vCPUs (AMD EPYC).", "Together these used 21 vCPU-minutes."]}}